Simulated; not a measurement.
{"series": "A surface atom takes its neighbour's end group and leaves with two (the atom's end groups: Br; the atom's bonds to the solid: 3; the group that moves: Br)", "what_changes": "the surface and its site", "about": "These values are gathered from the members' own records, and the series may have further members that aren't given here. A pair of members is compared in the methods that have both. The methods disagree on it if two put it in opposite orders, each by more than any stated margin, and it's otherwise too close to tell if one is within that margin. Signs are counted likewise. A percentage is null where the mean size is within the margin. Agreement between methods doesn't show that they're right.", "quantities": [{"quantity": "the reaction energy, in eV", "methods_and_checks": ["Plane-wave PAW DFT on slabs in the DFT code, with no zero-point terms. A learned potential proposed the structures, r²SCAN+rVV10 converged them, and any other method is a single point on those. Against seven measured activation energies of eliminations from silanes, halodisilanes and germanes in the gas, r²SCAN+rVV10 with zero-point terms was off by 0.18 eV on average (8%), and missed our mark on the changes between like reactions (0.28 eV off, or about 100% of their mean size). On those molecules ωB97M-V (7%) and CCSD(T) (5%) met our marks. Taking SiF₂, SiCl₂, GeCl₂ or GeBr₂ out of a whole dimer on a perfect (100) terrace needed about twice the energy that their measured desorption temperatures imply (2.1 eV or 93% more, for an assumed prefactor of 10¹⁴ per second), which missed our mark, so a real face probably loses them by another route. RPBE has no dispersion term, so can put a state that dispersion binds, as it does a large adsorbed molecule, far too high. The methods' agreement is therefore also counted without it."], "members": [{"member": "Ge(100)-(2×1), with one Br on each dimer atom; site 1; (*Ge)₂(*GeBr)GeBr", "note": "Its own record lists a doubt.", "r²SCAN+rVV10": 3.81, "HSE06-D3(BJ)": 4.12, "rev-vdW-DF2": 2.75, "RPBE": 1.69}, {"member": "Si(100)-(2×1), with one Br on each dimer atom; site 1; (*Si)₂(*SiBr)SiBr", "note": "Its own record lists a doubt.", "r²SCAN+rVV10": 5.6, "HSE06-D3(BJ)": 5.9, "rev-vdW-DF2": 4.82, "RPBE": 3.73}], "agreement": {"margin": 0.03, "all methods but RPBE": {"on_each_member's_sign": {"agree": 2, "disagree": 0}, "on_each_pair's_order": {"agree": 1, "disagree": 0}}, "all methods": {"on_each_member's_sign": {"agree": 2, "disagree": 0}, "on_each_pair's_order": {"agree": 1, "disagree": 0}}, "HSE06-D3(BJ) against r²SCAN+rVV10": {"on_each_member's_sign": {"agree": 2, "disagree": 0}, "on_each_pair's_order": {"agree": 1, "disagree": 0}, "mean_difference": 0.305, "mean_absolute_difference_as_percent_of_the_mean_size": 6.5, "mean_absolute_difference_in_changes_between_members_as_percent_of_their_mean_size": 0.6}, "rev-vdW-DF2 against r²SCAN+rVV10": {"on_each_member's_sign": {"agree": 2, "disagree": 0}, "on_each_pair's_order": {"agree": 1, "disagree": 0}, "mean_difference": -0.92, "mean_absolute_difference_as_percent_of_the_mean_size": 19.6, "mean_absolute_difference_in_changes_between_members_as_percent_of_their_mean_size": 15.6}, "RPBE against r²SCAN+rVV10": {"on_each_member's_sign": {"agree": 2, "disagree": 0}, "on_each_pair's_order": {"agree": 1, "disagree": 0}, "mean_difference": -1.99, "mean_absolute_difference_as_percent_of_the_mean_size": 42.4, "mean_absolute_difference_in_changes_between_members_as_percent_of_their_mean_size": 14.0}}}]}